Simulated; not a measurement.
{"formula": "RhZr2Te4", "space_group": "C2/m", "property": "orbital make-up of the electronic states", "method": {"name": "r²SCAN+rVV10, with Löwdin's projections of the states", "program": "our DFT code", "known_error": "In our tests on 61 crystals, our DFT code and VASP agreed within 0.05 eV on a centre and 1 point on a share nine times in ten, but another choice of orbitals often changes a share by 10 to 60% of itself, and typically moves a centre by 0.1 eV, or by 0.3 for an early metal's d and 0.7 for a metal's p."}, "notes": ["Our DFT code projects the states on free atoms' orbitals, made orthogonal by Löwdin's method, and our own script averages over energy, so counts and shares are approximate.", "A shell's centre is the mean energy of the middle 80% of its filled states, over all its element's atoms, and its marks are the means around their 10% and 90% points. Its count includes its share of the bonds, so a formally empty shell has one too.", "Energies are from the Fermi level, and states are counted down to −12 eV, or −17 for Zr 4d, Te 5s and Te 5p. A shell may have gaps between its marks, so its centre is a mean and needn't be a level. Weight in a distant band can pull a mark far out, and the centre too.", "Densities of states are of both spins, and are converged to about 5%, except beside narrow peaks and in dips. Those at the Fermi level are averaged over about 0.1 eV, so beside a steep edge they take in its tail.", "The rest of the states lies in shells that aren't named, such as most elements' outer s, or in no orbital, as between the atoms. Most metals' empty p shells aren't projected on, so their neighbours' counts and shares take in part of that weight.", "These states are calculated without spin–orbit coupling, which would split Te 5p."], "values": {"filled_shells": {"Rh 4d": {"electrons_per_atom": 8.4, "centre_eV": -2.65, "lower_mark_eV": -4.8, "upper_mark_eV": -0.9}, "Zr 4d": {"electrons_per_atom": 3.1, "centre_eV": -2.74, "lower_mark_eV": null, "upper_mark_eV": -0.4}, "Te 5s": {"electrons_per_atom": 1.7, "centre_eV": -11.96, "lower_mark_eV": -12.7, "upper_mark_eV": -9.3}, "Te 5p": {"electrons_per_atom": 4.3, "centre_eV": -3.73, "lower_mark_eV": -5.6, "upper_mark_eV": -1.5}}, "states_at_the_fermi_level_per_eV_per_atom": 0.59, "mean_states_per_eV_per_atom_in_ranges_from_the_fermi_level": {"−1.5 to 0 eV": 0.5, "−0.3 to 0 eV": 0.61, "0 to 0.3 eV": 0.41, "0 to 1.5 eV": 0.6}, "shares_at_the_fermi_level_percent": {"Zr 4d": 40, "Rh 4d": 27, "Te 5p": 26, "Te 5s": 3, "the rest": 4}, "states_at_the_fermi_level_per_eV_per_atom_of_its_element": {"Rh 4d": 1.13, "Zr 4d": 0.83, "Te 5s": 0.027, "Te 5p": 0.27}}, "structure": {"cell": {"a": 14.613, "b": 3.962, "c": 6.794, "beta": 116.84}, "sites": [["Rh", "2a", 0, 0, 0], ["Zr", "4i", 0.2519, 0, 0.2623], ["Te", "4i", 0.1091, 0, 0.4482], ["Te", "4i", 0.385, 0, 0.05]], "relaxed_in": "r²SCAN+rVV10", "starting_structure": "a calculated one from the Alexandria database"}, "ground_state": {"method": "r²SCAN+rVV10", "program": "our DFT code", "energy_above_hull_meV_per_atom": 65, "magnetic_order": "none"}, "notes_on_the_results": {"notes": ["Part of Zr 4d lies far down, among the s bands, which pull its lower mark down to −7.5 eV, so that isn't given as a value.", "Within 1.5 eV of the Fermi level the density of states, per eV and atom and averaged over about 0.1 eV, is highest (0.87) at the lower end of that range. Within 1.5 eV of the Fermi level it is lowest (0.32) at +0.30 eV."]}, "run_times": {"this_property": ["Our DFT code, r²SCAN+rVV10 single point with density of states (7 atoms, 486 k-points, 3,179-point k-mesh for the density of states): 45 s on 16 vCPUs (AMD EPYC)."]}}